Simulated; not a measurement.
{"step": "CH3NH2* → CH3* + NH2*", "face": "δ-Ni₂Si(100)", "about": "Part of a network of reactions for the thermal atomic layer deposition of Ni2Si on itself. The slab was cut from the crystal at rev-vdW-DF2's lattice (a = 5.016, b = 3.715, c = 7.040 Å), and is 6.9 Å thick, with its lowest 44% of atoms held and Ni outermost. In rev-vdW-DF2 it had the lowest surface energy, by only 1 to 3%, of 57 endings of 9 low-index faces that aren't polar, each in its smallest cell, at chemical potentials midway between those of the film's equilibria with its two neighbouring solids. In rev-vdW-DF2's tests of this slab with Cl, CO and an adatom, a finer k-mesh than the energies' moved an energy of adsorption by up to 0.007 eV (0.5%), a wider cell (where the site was the same) by 0.009 eV (0.7%), and more held layers by 0.07 eV (5.0%), where the percentages are of those energies' mean size. The film is taken to be this form of the crystal, though it may grow in another, or be amorphous.", "method": "Plane-wave PAW DFT in our DFT code. rev-vdW-DF2 made the structures and vibrations, from starts that learned potentials proposed, and r²SCAN+rVV10, optB88-vdW and RPBE are single points on those structures. optB88-vdW is close kin to rev-vdW-DF2, so their agreement shows little, and RPBE has no dispersion, so it binds large fragments too weakly. A star marks what is adsorbed. Each fragment is alone in its cell on a clean face, where a film that grows is crowded and rough. Energies are electronic, with no zero-point energy unless they say so. The slab is Ni48Si24, with its lowest 32 atoms held, in a cell of 1.05 nm² by 25 Å, with a dipole correction. Its k-mesh is 2×2 shifted for structures and 3×3 for energies, which are extrapolated from a Gaussian smearing of 0.2 eV. Each energy had a search for lower electronic states. rev-vdW-DF2's also tested for a magnet, and the other methods have spin only where it found one. Wavenumbers are with the slab held still, so by the reduced mass the stretch of a bond to one of its atoms is too low, by up to about half where that atom is much the lighter. Reactants and products are each at their lowest found, and apart, from runs that aren't among those timed here. Free molecules and solids were relaxed in rev-vdW-DF2 too, in cells and meshes of their own, and each method has one cutoff for them and the slab. Atoms count as bonded within 1.22 times the sum of their covalent radii plus 0.1 Å, and hollows of different stacking aren't told apart.", "search": "The learned potential PET-MAD began 18 scans and 40 guesses with the bonds half made, and refined the lowest, which it also tried at 24 other places. Another learned potential climbed from 32 copies of the lowest tops. DFT tried 3 of the lowest paths, and a lower one may exist. Moves between sites and conformers are taken to be faster than the step. One calculator jumped between all these structures, which is the likely cause of any warning on its trajectory's energy.", "known_errors": ["Against 15 barriers of small molecules on Ru, Rh, Ir and NiAl, derived from measurements (three are those of functionals that match molecular beams, one of them RPBE), the mean absolute error was 0.41 eV (46% of the mean size) in rev-vdW-DF2, 0.50 (55%) in r²SCAN+rVV10, 0.35 (39%) in optB88-vdW and 0.16 (18%) in RPBE. On average rev-vdW-DF2 put the 7 from the gas 0.56 eV (77%) too low, the 5 splittings on the surface 0.29 eV (31%) too low and the 3 recombinations 0.28 eV (22%) too high. In rev-vdW-DF2, 29 differences between them of over 0.2 eV (0.87 on average) were 58% off, and 86% had the right sign. So rev-vdW-DF2 missed our pass mark (0.2 eV and 25%, with differences under 50% off and 85% right in sign). RPBE met it. Trends between faces are barely tested. No measured case had a halogen, a precursor or a large ligand, or was on Mo or a silicide.", "A random 162 steps were searched again on PET-MAD alone, about three times as hard and from another seed. In rev-vdW-DF2 its top was over 0.1 eV lower (about 14% of a typical barrier) in 24, and that much higher in 11. Only 10 of the lower ones were converged saddles that lead to the products, and those were at most 0.5 eV lower.", "As a test of the program alone, VASP made r²SCAN+rVV10 single points on the same structures for 1099 steps of smaller fragments without spin. Its barriers differed from our DFT code's by a mean 0.004 eV (0.6% of their mean size), and by at most 0.03."], "outcome": "The top is a saddle that was converged on DFT's forces, with a negative curvature along its mode. DFT relaxations from its two sides gave the structures before and after it. Those could stop at 0.05 eV/Å, so either may be a shelf and no true minimum.", "top_above_the_reactants_eV": {"rev-vdW-DF2": 1.88, "r²SCAN+rVV10": 1.94, "optB88-vdW": 1.96, "RPBE": 2.02, "range": "0.14 eV, 7% of their mean size (0.08 eV without RPBE)"}, "top_above_the_free_molecule_eV": {"rev-vdW-DF2": 0.45, "r²SCAN+rVV10": 0.35, "optB88-vdW": 0.51, "RPBE": 1.15, "range": "0.80 eV, 130% of their mean size (0.16 eV without RPBE)", "signs": "agree"}, "reaction_energy_eV": {"rev-vdW-DF2": -0.12, "r²SCAN+rVV10": -0.3, "optB88-vdW": -0.08, "RPBE": 0.11, "range": "0.41 eV, 269% of their mean size (0.22 eV without RPBE)", "signs": "differ, but only by RPBE's"}, "rates": {"about": "By transition-state theory, at kT/h over the highest in free energy of the top and the two sides, with no tunnelling, diffusion or count of equivalent paths. Where two fragments meet, a constant is per site, and is to be multiplied by both coverages. The adsorbate's atoms vibrate harmonically on a rigid slab, with imaginary modes and those under 50 cm⁻¹ raised to that, which understates the entropy of what is loosely bound.", "°C": [200, 300, 400], "forward": {"rev-vdW-DF2_zero_point_change_to_the_top_eV": -0.13, "rev-vdW-DF2_prefactor_over_the_top_at_300_°C_per_s": "5.6e+12", "log10_rate_constant_per_s": {"rev-vdW-DF2": [-6.0, -2.7, -0.3], "r²SCAN+rVV10": [-6.6, -3.1, -0.7], "optB88-vdW": [-6.8, -3.3, -0.8], "RPBE": [-7.4, -3.8, -1.3], "range": [1.4, 1.1, 1.0], "range_without_RPBE": [0.8, 0.6, 0.5]}}, "backward": {"rev-vdW-DF2_zero_point_change_to_the_top_eV": 0.0, "rev-vdW-DF2_prefactor_over_the_top_at_300_°C_per_s": "6.9e+13", "log10_rate_constant_per_s": {"rev-vdW-DF2": [-7.6, -3.8, -1.1], "r²SCAN+rVV10": [-10.0, -5.8, -2.8], "optB88-vdW": [-7.9, -4.0, -1.3], "RPBE": [-6.5, -2.9, -0.4], "range": [3.5, 2.9, 2.4], "range_without_RPBE": [2.4, 2.0, 1.7]}}, "from_the_gas": {"about": "Of an ideal gas that is trapped at every collision, and then either leaves or takes this step, on 15 sites a nm².", "collisions_per_site_and_s_at_10_Pa": [14000.0, 13000.0, 12000.0], "log10_chance_per_collision": {"rev-vdW-DF2": [-8.2, -7.2, -6.5], "r²SCAN+rVV10": [-7.1, -6.3, -5.8], "optB88-vdW": [-8.8, -7.8, -7.0], "RPBE": [-15.6, -13.4, -11.8], "range": [8.5, 7.1, 6.0], "range_without_RPBE": [1.7, 1.5, 1.2]}}}, "in_rev-vdW-DF2": {"apart": {"CH3NH2*": "N to 1 Ni", "CH3*": "C to 1 Ni and 1 Si; H to 1 Ni", "NH2*": "N to 1 Ni and 1 Si"}, "along_the_path": {"before": {"eV_against_the_top_on_the_structures_mesh": -1.88, "parting_C1–N5_Å": 1.48, "bonded": "N to 1 Ni"}, "top": {"eV_against_the_top_on_the_structures_mesh": 0.0, "parting_C1–N5_Å": 1.91, "bonded": "C to 1 Ni; N to 2 Ni"}, "after": {"eV_against_the_top_on_the_structures_mesh": -1.5, "parting_C1–N5_Å": 4.63, "bonded": "C to 1 Ni and 1 Si; N to 2 Ni"}}, "at_the_top": {"bonds_to_the_slab_Å": {"C1–Ni(s)": [2.12], "N5–Ni(s)": [1.95, 2.09]}, "own_bonds_Å": {"C1–H2": 1.11, "C1–H3": 1.09, "C1–H4": 1.09, "N5–H6": 1.02, "N5–H7": 1.02}, "bader_charge_e": -0.05, "bader_charges_e": {"C1": -0.05, "H2": 0.07, "H3": 0.04, "H4": 0.04, "N5": -0.92, "H6": 0.39, "H7": 0.39}, "work_function_eV": {"clean": 4.95, "with_it": 3.93}, "d_band_centre_of_the_bonded_atoms_when_clean_eV": -1.48, "largest_move_of_a_slab_atom_Å": 0.28, "wavenumbers_cm-1": "571i 36 112 126 156 279 439 638 729 846 928 964 1165 1347 1383 1510 2838 3043 3121 3350 3445", "structure_Å": "C1 0.00 0.00 2.32; H2 -0.69 -0.73 1.84; H3 -0.57 0.73 2.90; H4 0.76 -0.53 2.90; N5 1.16 1.22 1.41; H6 2.03 0.92 1.86; H7 0.82 2.07 1.87; Ni(s) 0.11 0.11 0.20; Ni(s) 1.77 1.86 -0.48"}}, "notes": ["No barrier was sought between the gas and its adsorbed state."], "run_times": ["a search for a fragment's poses with the learned potential PET-MAD (79 atoms): 163 s on 16 vCPUs (AMD EPYC).", "a search for a step's saddles with the learned potential PET-MAD (79 atoms): 918 s on 16 vCPUs (AMD EPYC).", "rev-vdW-DF2 search for a saddle and its ends in our DFT code, with the learned potential PET-MAD choosing the steps, 2 runs (79 atoms): 585 to 1,268 s each on 16 vCPUs (AMD EPYC).", "rev-vdW-DF2 relaxation of a slab in our DFT code (72 atoms): 23 s on 16 vCPUs (AMD EPYC).", "rev-vdW-DF2 single point on a slab in our DFT code, with a search for lower electronic states, 3 runs (72 to 79 atoms): 17 to 264 s each on 16 vCPUs (AMD EPYC).", "r²SCAN+rVV10 single point on a slab in our DFT code, with a search for lower electronic states, 2 runs (72 to 79 atoms): 100 to 363 s each on 16 vCPUs (AMD EPYC).", "optB88-vdW single point on a slab in our DFT code, with a search for lower electronic states, 2 runs (72 to 79 atoms): 37 to 78 s each on 16 vCPUs (AMD EPYC).", "RPBE single point on a slab in our DFT code, with a search for lower electronic states, 2 runs (72 to 79 atoms): 30 to 39 s each on 16 vCPUs (AMD EPYC).", "searches for saddles and their ends with a learned potential, and not DFT (79 atoms): 8 s on one shared H100.", "rev-vdW-DF2 force constants of an adsorbate by finite differences in our DFT code, 2 runs (79 atoms): 213 to 426 s each on 16 vCPUs (AMD EPYC)."]}